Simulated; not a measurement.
{"formula": "Er4Sb3", "space_group": "I-43d", "property": "electron–phonon coupling and superconductivity", "method": {"name": "Harmonic phonons and their coupling to the electrons by linear response in r²SCAN, without spin–orbit coupling, and then the isotropic Eliashberg equations, with an assumed μ* of 0.13, the conventional value (arXiv:cond-mat/9604124), which we take at the phonons' root mean square energy", "program": "our DFT code", "known_error": "In our tests on 39 superconductors it gave 0.3 to 5.5 times the measured transition temperature, and typically 1.3 times, on 20 its λ was typically 1.5 times the value inferred from experiment, and a few metals that hardly superconduct, or don't, got transitions of up to 12 K, but no crystal in those tests has 4f moments."}, "notes": ["The mesh of phonons stands for a supercell 16 Å wide. The electrons' smearing of 0.4 eV, with which the phonons were calculated, can hide a weak charge-density wave. For the sums over the Fermi surface, the phonons and their coupling were interpolated onto a much denser mesh.", "The 4f moments of Er, which would break the pairs and could remove any transition, are left out.", "Our own script gets the gap at 0 K, which is Δ and not 2Δ, from the isotropic transition by Mitrović's fit, the coherence length from that gap, and the penetration depth from λ and the plasma energy, as means over directions for a crystal without defects.", "The remaining notes are on the crystal's structure and ground state.", "Er is calculated as trivalent, with its 4f electrons held in the core, so their moment and levels are left out. Its PAW file is pslibrary's, regenerated with an added f projector that was set by agreement with VASP.", "The ground state's values with spin–orbit coupling are our DFT code's without it, plus the changes that VASP finds in r²SCAN, since our DFT code can't add it with our PAW files that hold 4f electrons in the core."], "structure": {"cell": {"a": 9.031}, "sites": [["Er", "16c", 0.0727, 0.0727, 0.0727], ["Sb", "12a", 0.375, 0, 0.25]], "relaxed_in": "r²SCAN+rVV10", "starting_structure": "a calculated one from the Materials Project"}, "values": {"electron_phonon_coupling_lambda": 0.56, "lambda_by_the_element_that_moves": {"Er": 0.37, "Sb": 0.19}, "three_lowest_branches_share_of_lambda_percent": 16, "most_strongly_coupled_share_of_the_zone_that_gives_half_of_lambda_percent": 48, "superconducting_temperature_without_4f_moments_K": 1.2, "superconducting_temperature_at_other_mu_star_without_4f_moments_K": {"0.10": 1.9, "0.16": 0.7}, "superconducting_temperature_anisotropic_without_4f_moments_K": 1.3, "superconducting_temperature_by_mcmillans_formula_without_4f_moments_K": 1.3, "superconducting_temperature_by_allen_and_dynes_formula_without_4f_moments_K": 1.4, "superconducting_gap_without_4f_moments_meV": 0.18, "gap_spread_without_4f_moments_percent": 34, "london_penetration_depth_without_4f_moments_nm": 100, "coherence_length_without_4f_moments_nm": 190, "sommerfeld_coefficient_with_phonon_enhancement_mJ_per_K2_per_mol_of_formula_units": 24, "states_of_both_spins_at_fermi_level_per_eV_per_atom": 0.93, "plasma_energy_eV": 2.4, "root_mean_square_fermi_speed_1e6_m_per_s": 0.25, "coupling_weighted_logarithmic_mean_phonon_energy_meV": 9.5, "coupling_weighted_root_mean_square_phonon_energy_meV": 11, "lambda_times_mean_square_phonon_energy_meV2": 70, "phonon_energy_below_which_half_of_lambda_lies_meV": 9.5, "highest_phonon_energy_meV": 20}, "ground_state": {"method": "r²SCAN+rVV10", "program": "our DFT code", "energy_above_hull_meV_per_atom": 44, "magnetic_order_without_4f_moments": "none"}, "notes_on_the_results": {"notes": ["The values aren't for the structure given, but for the one to which it relaxes again in r²SCAN without dispersion forces, where its volume is 1.4% larger.", "The anisotropic transition temperature is from equations that let the gap vary over the Fermi surface, and follow the density of states away from the Fermi level. At a quarter of that temperature, the middle 90% of the states at the Fermi level have gaps of 0.17 to 0.24 meV, a spread of 34% of their mean.", "With an eighth of the points on the mesh for the Fermi surface, λ comes out within 1%, and the transition within 0.1 K. The full mesh's density of states is within 3% of the converged one. The phonons' own mesh wasn't refined."]}, "run_times": {"this_property": ["Our DFT code, r²SCAN single point, 2 runs (14 atoms): 16 s (3×3×3 k-mesh) and 52 s (7×7×7 k-mesh) on 4 vCPUs (Intel Xeon).", "Our DFT code, r²SCAN relaxation (14 atoms, 5×5×5 k-mesh, 4 steps): 18 s on 16 vCPUs (Intel Xeon).", "Our DFT code, r²SCAN DFPT electron–phonon coupling with its ground state, Boltzmann resistivity and Eliashberg equations (14 atoms, 4×4×4 k-mesh, 2×2×2 q-mesh, 12×12×12 fine k- and q-mesh): 16 min on 60 vCPUs (Intel Xeon).", "Together these used 16 vCPU-hours."]}}